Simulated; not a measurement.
{"formula": "Mn6Sn2CN", "space_group": "P4/mmm", "property": "electric field gradients and quadrupole couplings", "method": {"name": "r²SCAN", "program": "dft", "known_error": "In our tests on 74 crystals, none a known magnet or with a U, 83 quadrupole couplings lay typically 10% from the measured ones, but small ones can be far off, and in four salts with nearly degenerate d orbitals Fe's Mössbauer splittings were mostly 1.6 to 3 times too large."}, "notes": ["The gradients are for atoms at rest. Vzz is the tensor's principal value of largest size. A coupling is the size of eQVzz/h, for the isotope's tabulated quadrupole moment Q (Stone, IAEA, INDC(NDS)-0833, 2021). A site's number counts its element's sites in the structure's order.", "Spin–orbit coupling is left out, which can move the gradients at and beside Sn. In our tests it moved some heavy elements' by next to nothing, and Bi's in Bi₂Se₃ by over half.", "The gradients are those of the magnetic state, whose order, uneven filling of the orbitals or slight distortion can give a site a gradient or an asymmetry that the structure's symmetry forbids. Where it makes a site's atoms differ, the largest is given. An NQR line leaves out the hyperfine field of that order, which would split it.", "The remaining notes are on the crystal's structure and ground state.", "A non-collinear magnetic order, of which none was calculated, may be lower.", "r²SCAN can give a metal moments that are too large, or that the real one lacks, and can choose the wrong order.", "r²SCAN's large moments on Mn made several metals' volumes over 5% too large in our tests."], "caution": "Some of these results are doubtful; see the notes after them.", "values": {"sites": {"Mn1": {"Vzz_1e21_V_per_m2": -5.19, "asymmetry": 0.07, "Vzz_axis": "at right angles to c (towards a neighbouring N)", "isotope": "55Mn", "quadrupole_coupling_size_MHz": 41.4, "highest_NQR_line_MHz": 12.4}, "Mn2": {"Vzz_1e21_V_per_m2": -9.02, "asymmetry": 0.1, "Vzz_axis": "at right angles to c (towards a neighbouring C)", "isotope": "55Mn", "quadrupole_coupling_size_MHz": 72.0, "highest_NQR_line_MHz": 21.6}, "Mn3": {"Vzz_1e21_V_per_m2": -8.61, "asymmetry": 0.49, "Vzz_axis": "along c (along its bonds to C and N)", "isotope": "55Mn", "quadrupole_coupling_size_MHz": 68.7, "highest_NQR_line_MHz": 19.8}, "Sn": {"Vzz_1e21_V_per_m2": 6.86, "asymmetry": 0.06}, "C": {"Vzz_1e21_V_per_m2": -0.23, "asymmetry": 0.0}, "N": {"Vzz_1e21_V_per_m2": -0.76, "asymmetry": 0.0, "isotope": "14N", "quadrupole_coupling_size_MHz": 0.375, "highest_NQR_line_MHz": 0.281}}}, "structure": {"cell": {"a": 4.158, "c": 8.027}, "sites": [["Mn", "2e", 0, 0.5, 0.5], ["Mn", "2f", 0, 0.5, 0], ["Mn", "2g", 0, 0, 0.2496], ["Sn", "2h", 0.5, 0.5, 0.2469], ["C", "1a", 0, 0, 0], ["N", "1b", 0, 0, 0.5]], "relaxed_in": "r²SCAN", "starting_structure": "a calculated one, made by putting other elements into a structure from the Materials Project or the Crystallography Open Database and relaxing it with the learned potential PET-OMat"}, "ground_state": {"method": "r²SCAN", "program": "dft", "energy_above_hull_meV_per_atom": 0, "magnetic_order": "antiferromagnetic"}, "notes_on_the_results": {"notes": ["By Löwdin's projections, Mn1's d orbitals hold 5.62 electrons, and dxy + dx²−y² − (dxz + dyz)/2 − dz² is +0.11, with z along the axis of Vzz; Mn2's d orbitals hold 5.65 electrons, and dxy + dx²−y² − (dxz + dyz)/2 − dz² is 0.00, with z along the axis of Vzz; Mn3's d orbitals hold 5.59 electrons, and dxy + dx²−y² − (dxz + dyz)/2 − dz² is +0.08, with z along the axis of Vzz. These counts move charge from anions to cations, so they compare only between sites with like neighbours, and to about 0.03 electron. A positive imbalance makes Vzz more positive, but uneven p orbitals, which aren't counted, often outweigh it.", "At Sn, C and N, a coarser mesh of k-points may change the gradient by up to a quarter, or by 0.04 × 10²¹ V/m² where it is small.", "The remaining notes are on the crystal's structure and ground state.", "In its magnetic order, a distortion shifts atoms by up to 0.09 Å, which is averaged out in the structure that is given."]}, "run_times": {"this_property": ["r²SCAN single point with electric field gradients, 2 runs (10 atoms, spin-polarised): 96 s (1,352 k-points) and 2.5 min (2,744 k-points) on 16 vCPUs (AMD EPYC).", "r²SCAN single point (10 atoms, 600 k-points, spin-polarised): 59 s on 16 vCPUs (AMD EPYC).", "Together these used 81 vCPU-minutes."]}}